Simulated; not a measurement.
{"formula": "Pd(IO3)2", "space_group": "Pbca", "property": "one free layer's structure and bands, and the energy to peel it off the crystal", "method": {"name": "r²SCAN+rVV10, with HSE06 for the gap that is marked so", "program": "dft", "known_error": "In our tests its exfoliation energies lay within the wide scatter of measurements for three crystals and 35% under the one measurement for a fourth, the gaps of 11 monolayers were on average a fifth narrower than tunnelling spectra give on a substrate (which itself narrows them), and the ionisation energies of three dichalcogenides were within 0.15 eV of the usual values on a substrate, so that with the narrow gaps their affinities came out 0.4 to 0.6 eV too large, while wide-gap BN's ionisation energy was 1.5 eV too small. Those tests were all without HSE06."}, "notes": ["Energies are for each Å² that the layer has in the crystal.", "X lies along the layer's a, and Y along its b.", "The layer's other figures leave out spin–orbit coupling.", "The shortest contact between the crystal's layers is I–O.", "The layer was relaxed with about 14 Å of vacuum between its images, keeping its symmetry, and wasn't tested for distortions or unstable vibrations. Its cell is converged to about 0.3% by its stress, with any steps made between relaxations in fixed cells.", "The space group and the ground state are the bulk crystal's, as are the sizes of the errors in the later notes, though their warnings about the method hold for the layer too.", "The remaining notes are on the crystal's structure and ground state.", "In our tests on compounds of Rh, Ir, Pd, Pt or Au with oxygen or a halogen, the gap in r²SCAN+rVV10 was typically 30 to 50% narrower than HSE06's, which may itself be too wide."], "caution": "Some of these results are doubtful; see the notes after them.", "values": {"exfoliation_energy_meV_per_Å2": 49.5, "exfoliation_energy_meV_per_atom": 96, "layer_band_gap_eV": 1.37, "layer_gap_is_direct": false, "layer_least_direct_gap_eV": 1.59, "layer_valence_top_at": "S", "layer_conduction_bottom_at": "a point 0.6 of the way from Γ to Y", "layer_band_gap_hse06_eV": 2.86, "layer_band_gap_with_spin_orbit_eV": 1.35, "layer_ionisation_energy_eV": 5.85, "layer_electron_affinity_eV": 4.48, "layer_magnetic_order": "none", "layer_thickness_between_outermost_nuclei_Å": 6.09, "layer_strain_when_freed_percent": {"least": 0.6, "greatest": 4.2}, "layer_spacing_in_the_crystal_Å": 7.44, "shortest_contact_between_layers_Å": 2.71}, "structure": {"free_layer": {"layer_group_in_its_standard_setting": "p2_1/b11", "cell": {"a": 6.102, "b": 5.984, "gamma": 90.0}, "columns": ["element", "x", "y", "height_Å"], "atoms": [["Pd", 0.0, 0.0, 0.0], ["Pd", 0.5, 0.5, 0.0], ["I", 0.0603, 0.4196, -2.192], ["I", 0.4397, 0.9196, -2.192], ["I", 0.5603, 0.0804, 2.192], ["I", 0.9397, 0.5804, 2.192], ["O", 0.2228, 0.7732, -3.045], ["O", 0.2772, 0.2732, -3.045], ["O", 0.604, 0.6803, -1.577], ["O", 0.896, 0.1803, -1.577], ["O", 0.1891, 0.5011, -0.62], ["O", 0.3109, 0.0011, -0.62], ["O", 0.6891, 0.9989, 0.62], ["O", 0.8109, 0.4989, 0.62], ["O", 0.104, 0.8197, 1.577], ["O", 0.396, 0.3197, 1.577], ["O", 0.7228, 0.7268, 3.045], ["O", 0.7772, 0.2268, 3.045]], "relaxed_in": "r²SCAN+rVV10"}, "bulk_crystal": {"cell": {"a": 5.858, "b": 5.947, "c": 14.876}, "sites": [["Pd", "4a", 0, 0, 0], ["I", "8c", 0.0355, 0.076, 0.3482], ["O", "8c", 0.1178, 0.6764, 0.6054], ["O", "8c", 0.1849, -0.0138, 0.4495], ["O", "8c", 0.2429, 0.7216, 0.2853]], "relaxed_in": "r²SCAN+rVV10", "starting_structure": "a measured one from the Crystallography Open Database"}}, "ground_state": {"method": "r²SCAN+rVV10", "program": "dft", "energy_above_hull_meV_per_atom": 7, "magnetic_order": "none"}, "notes_on_the_results": {"notes": ["Where the edges lie is less sure than the gap, since other valleys may come close.", "In HSE06, by the DFT code, at the same positions and without spin–orbit coupling, the layer's gap is 2.86 eV, indirect by 0.22 eV. The crystal's gap in HSE06 is 2.85 eV.", "In the DFT code's r²SCAN+rVV10, the layer's gap is 1.35 eV with spin–orbit coupling and 1.37 eV without."]}, "run_times": {"this_property": ["r²SCAN+rVV10 single point, 7 runs (36 atoms, 32 k-points): 17 to 24 s each on 16 vCPUs (AMD EPYC), summing to 2.4 min.", "r²SCAN+rVV10 single point, 3 runs (18 atoms, cell with vacuum): from 16 s (12 k-points) to 21 s (16 k-points) on 4 vCPUs (AMD EPYC), summing to 57 s.", "r²SCAN+rVV10 relaxation in a fixed cell, 7 runs (18 atoms, 16 k-points, cell with vacuum): from 12 s (4 steps) to 35 s (11 steps) on 16 vCPUs (AMD EPYC), summing to 2.2 min.", "r²SCAN+rVV10 single point with band energies, 6 runs (18 atoms, 16 k-points, cell with vacuum): from 13 s (bands at 17 k-points) to 25 s (bands at 48 k-points) on 16 vCPUs (AMD EPYC), summing to 1.8 min.", "HSE06 single point with band energies, 2 runs: 44 s (18 atoms, 18 k-points, bands at 3 k-points) and 67 s (36 atoms, 36 k-points, bands at 4 k-points) on 32 vCPUs (AMD EPYC).", "r²SCAN+rVV10+SOC single point with band energies (18 atoms, 12 k-points, bands at 15 k-points, cell with vacuum): 27 s on 16 vCPUs (AMD EPYC).", "Together these used 2.9 vCPU-hours."]}}